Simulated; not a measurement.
{"formula": "Ac2RhSi3", "space_group": "Fmmm", "property": "orbital make-up of the electronic states", "method": {"name": "r²SCAN, with Löwdin's projections of the states", "program": "our DFT code", "known_error": "In our tests on 61 crystals, our DFT code and VASP agreed within 0.05 eV on a centre and 1 point on a share nine times in ten, but another choice of orbitals often changes a share by 10 to 60% of itself, and typically moves a centre by 0.1 eV, or by 0.3 for an early metal's d and 0.7 for a metal's p."}, "notes": ["Our DFT code projects the states on free atoms' orbitals, made orthogonal by Löwdin's method, and our own script averages over energy, so counts and shares are approximate.", "A shell's centre is the mean energy of the middle 80% of its filled states, over all its element's atoms, and its marks are the means around their 10% and 90% points. Its count includes its share of the bonds, so a formally empty shell has one too.", "Energies are from the Fermi level, and states are counted down to −12 eV, or −17 for Ac 6d and Si 3p. A shell may have gaps between its marks, so its centre is a mean and needn't be a level. Weight in a distant band can pull a mark far out, and the centre too.", "Densities of states are of both spins, and are converged to about 5%, except beside narrow peaks and in dips. Those at the Fermi level are averaged over about 0.1 eV, so beside a steep edge they take in its tail.", "The rest of the states lies in shells that aren't named, such as most elements' outer s, or in no orbital, as between the atoms. Most metals' empty p shells aren't projected on, so their neighbours' counts and shares take in part of that weight.", "The d shell of Ac is wide enough to take in part of the neighbours' states, so its weight in the filled states and at the Fermi level can be too high.", "The f shell of Ac is empty in the free atom, so its count is mixed in from other states, and its weight in the filled states and at the Fermi level depends much on the projection.", "The values leave out spin–orbit coupling."], "caution": "The crystal's structure or ground state is in some doubt; see the notes after the results.", "values": {"filled_shells": {"Ac 6d": {"electrons_per_atom": 2.1, "centre_eV": -2.78, "lower_mark_eV": -8.6, "upper_mark_eV": -0.5}, "Ac 5f": {"electrons_per_atom": 0.4, "centre_eV": -2.91, "lower_mark_eV": -7.9, "upper_mark_eV": -0.5}, "Rh 4d": {"electrons_per_atom": 8.4, "centre_eV": -2.33, "lower_mark_eV": -3.9, "upper_mark_eV": -0.9}, "Si 3p": {"electrons_per_atom": 2.8, "centre_eV": -3.03, "lower_mark_eV": -8.1, "upper_mark_eV": -0.7}}, "states_at_the_fermi_level_per_eV_per_atom": 0.28, "mean_states_per_eV_per_atom_in_ranges_from_the_fermi_level": {"−1.5 to 0 eV": 0.72, "−0.3 to 0 eV": 0.37, "0 to 0.3 eV": 0.42, "0 to 1.5 eV": 0.36}, "shares_at_the_fermi_level_percent": {"Ac 6d": 43, "Si 3p": 29, "Rh 4d": 13, "Ac 5f": 6, "the rest": 9}, "states_at_the_fermi_level_per_eV_per_atom_of_its_element": {"Ac 6d": 0.36, "Ac 5f": 0.048, "Rh 4d": 0.22, "Si 3p": 0.17}}, "structure": {"cell": {"a": 8.457, "b": 9.13, "c": 14.605}, "sites": [["Ac", "8f", 0.25, 0.25, 0.25], ["Ac", "8h", 0, 0.2468, 0], ["Rh", "8i", 0, 0, 0.1665], ["Si", "8i", 0, 0, 0.333], ["Si", "16n", 0.2496, 0, 0.4163]], "relaxed_in": "r²SCAN", "starting_structure": "a calculated one from the Alexandria database"}, "ground_state": {"method": "r²SCAN", "program": "our DFT code", "energy_above_hull_meV_per_atom": 7, "magnetic_order": "none"}, "notes_on_the_results": {"notes": ["Within 1.5 eV of the Fermi level the density of states, per eV and atom and averaged over about 0.1 eV, is highest (1.10) at −1.25 eV. It stays above half of that from −2.18 to −0.28 eV, which reaches beyond those 1.5 eV. Within 1.5 eV of the Fermi level it is lowest (0.23) at +1.30 eV.", "The remaining notes are on the crystal's structure and ground state.", "The crystal lies 7 meV per atom above another structure of this formula, one built by analogy in space group P6/mmm."]}, "run_times": {"this_property": ["Our DFT code, r²SCAN single point with density of states (12 atoms, 6×6×6 k-mesh, 12×12×12 k-mesh for the density of states): 32 s on 16 vCPUs (AMD EPYC)."]}}